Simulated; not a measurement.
{"formula": "YB6", "space_group": "Pm-3m", "property": "core-level binding energy in X-ray photoemission", "of": {"line": "Y 3d5/2"}, "method": {"name": "HSE06 without the valence electrons' spin–orbit coupling, with a core electron lifted to the Fermi level on one atom in a supercell of 56 atoms, and the valence electrons relaxed (ΔSCF)", "program": "dft", "known_error": "In our tests without moments, this calculation in HSE06 put 15 measured lines of elements past Ti too low by 0.4 to 2.8 eV, so only differences between one element's crystals should be set against measurements."}, "notes": ["The energies are the calculation's own, with no measured line to set their scale. In the supercell, the DFT code's search for a lower state of the electrons was off. Satellites, vibrations and surfaces are left out."], "structure": {"cell": {"a": 4.089}, "sites": [["Y", "1a", 0, 0, 0], ["B", "6f", 0.1989, 0.5, 0.5]], "relaxed_in": "r²SCAN", "starting_structure": "a calculated one from the Materials Project"}, "values": {"binding_energy_from_the_fermi_level_eV": 156.72, "counted_from": "the Fermi level"}, "ground_state": {"method": "r²SCAN", "program": "dft", "energy_above_hull_meV_per_atom": 13, "magnetic_order": "none"}, "notes_on_the_results": {"notes": ["The same calculation in plain r²SCAN gives 158.11 eV. Part of that difference is the core's own, and alike in all of the element's crystals.", "The energies include −0.12 eV, by which a finer search of the k-points moves their zero in the ground state's own functional."]}, "run_times": {"this_property": ["HSE06 single point (7 atoms, 432 k-points): 15 s on 16 vCPUs (AMD EPYC).", "HSE06 ΔSCF core-level binding energy from a ground state and a spin-polarised core-hole run (56 atoms, 54 k-points): 11 min on 16 vCPUs (AMD EPYC).", "r²SCAN single point (7 atoms, 432 k-points): 3 s on 4 vCPUs (AMD EPYC).", "r²SCAN ΔSCF core-level binding energy from a ground state and a spin-polarised core-hole run (56 atoms, 54 k-points): 26 s on 16 vCPUs (AMD EPYC).", "Together these used 3.1 vCPU-hours."]}}